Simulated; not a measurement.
{"formula": "CuSe2", "space_group": "Pnnm", "property": "plasma frequency and Fermi velocity", "method": {"name": "r²SCAN", "program": "The DFT code and BoltzTraP2 26.3.1", "known_error": "In our tests on 28 metals, its plasma frequencies missed the measured ones by 13% in the median and were mostly too high, most of all in the magnets Fe and FeSn, at 1.7 and 2.6 times the measured."}, "notes": ["BoltzTraP2 interpolated the bands from 295 irreducible k-points. The sums over the Fermi surface are at 300 K, without spin–orbit coupling. The plasma frequency is Drude's, unscreened. All electrons are taken to have one mean free path λ, which isn't calculated. Correlations that make electrons heavier are left out."], "structure": {"cell": {"a": 5.034, "b": 6.17, "c": 3.778}, "sites": [["Cu", "2a", 0, 0, 0], ["Se", "4g", 0.1851, 0.3854, 0]], "relaxed_in": "r²SCAN", "starting_structure": "a measured one from the Crystallography Open Database"}, "values": {"plasma_frequency_eV": 4.74, "rms_fermi_velocity_1e5_m_per_s": 6.01, "resistivity_times_mean_free_path_1e-16_ohm_m2": 13.6, "lowest_plasma_frequency_eV": 4.22, "highest_plasma_frequency_eV": 5.28, "resistivity_times_mean_free_path_along_best_axis_1e-16_ohm_m2": 11.2, "resistivity_times_mean_free_path_along_worst_axis_1e-16_ohm_m2": 16.2}, "measured": ["Measured on CuSe2 (phase not stated): plasma energy 5.4 eV (approximate, free-carrier part with interband transitions removed, reflectivity Drude-oscillator fit)."], "ground_state": {"method": "r²SCAN", "program": "dft", "energy_above_hull_meV_per_atom": 0, "magnetic_order": "none"}, "notes_on_the_results": {"notes": ["The plasma frequency is 5.28 eV along a, 4.67 along c and 4.22 along b, with a root mean square of 4.74.", "The resistivity times λ is 11.2 × 10⁻¹⁶ Ω m² along a, 14.5 along c and 16.2 along b, with a harmonic mean of 13.6."]}, "run_times": {"this_property": ["r²SCAN single point with band energies (6 atoms, 400 k-points, bands at 120 k-points): 11 s on 4 vCPUs (AMD EPYC).", "r²SCAN single point with band energies, 2 runs (6 atoms, 400 k-points): 5 s (bands at 295 k-points) and 6 s (bands at 320 k-points) on 16 vCPUs (AMD EPYC).", "BoltzTraP2, band interpolation and Boltzmann transport, 2 runs (6 atoms, 4 bands): 6 s (120 irreducible k-points) and 6 s (295 irreducible k-points) on 4 vCPUs (Intel Xeon).", "Together these used 4.5 vCPU-minutes."]}}